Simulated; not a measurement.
{"film": "amorphous GeS₂", "guest": "W", "method": "Plane-wave PAW DFT in our DFT code, at Γ, in fixed periodic cells with one added atom of the guest. Many starts were proposed by a learned potential, and r²SCAN found every structure here, with a cutoff of 330 eV, coarse grids and a held total spin. Energies are single points at those structures, with a free spin and the program's search for lower electronic states, in r²SCAN, r²SCAN+rVV10 and PBEsol at 570 eV, and in HSE06 and DD-PBE0 at 510 eV. (The cutoffs are smooth, and the program's warnings quote their upper ends, 10% higher.) Another method may prefer another site, spin or path than r²SCAN's. DD-PBE0 is PBE0 with 1/ε∞ of exact exchange, here 0.23. A full shell with a wide gap was tested for a magnetic state only in r²SCAN. There is no spin–orbit coupling, and no thermal or zero-point term. A cell's highest filled and lowest empty Kohn–Sham levels are given where they lie at the guest, shifted for its images, which can put them outside the gap.", "cells": "The film is modelled by 6 periodic cells, with no surface, which were chosen from 10 for a low energy and a wide gap. First a learned NEP potential quenched them from the melt at a median rate of about 0.5 K/ps under 0.3 GPa, and the learned PET-MAD-S 1.6 annealed those. r²SCAN, in an earlier build of our DFT code, then aged each by keeping whichever of over 100 local disturbances lowered it, and r²SCAN+rVV10 relaxed it to zero stress. This record uses 2 of them. ", "check_against_measurements": "We found no measured energy of solution or charge level to check these against. In As₂Se₃, cells with Cu, Ag or Au are stablest at −1 at mid-gap, while tracers of all three drift as about +1 in the real glass. In HSE06, +1 lies under 0.1 eV higher (4% of the gap or less). The guest's Bader charge is nearly the same at both, so the glass holds the two further electrons. Ten ions' bonds in silica, two silicate glasses and As₂Se₃ were a mean of 3.7% from those in X-ray absorption, and mostly too long, which missed our mark of 3%. The measured ions have compensating charges nearby, which these lack, and six are in a glass of another composition.", "known_errors": "Cells scatter by a median 0.14 eV, and in 10 trials another seed's first search moved the stablest energy by a mean of 0.15 eV (each about 6% of a typical one), and at worst by 0.65 eV. In cells four times as large, 9 energies at charge +1 moved by a mean of 0.02 eV (about 1%), 16 at +2 by 0.10 eV (2%), and 10 at higher charges by 0.25 eV (5%), and at worst by 0.53 eV. About a tenth of charged sites have a potential that is centred away from the guest, and can be further off. VASP's r²SCAN, at the same structures, differed from 21 energies of solution by a mean of 0.04 eV (1.5%). A search twice as hard found a site over 0.1 eV lower for 16 of 81 charges, and ended that much higher for 3. Real films have rarer and deeper sites, and other defects, than a few small cells do, and their density may differ.", "film_alone": {"atoms_in_a_cell": {"Ge": 34, "S": 68}, "density_g_per_cm3": 2.77, "r²SCAN_permittivity_at_Γ_as_a_median_of_three_cells": {"static": 6.29, "optical": 4.33}, "flaws_summed_over_these_cells": {"Ge with 2 bonds": 3, "Ge with 3 bonds": 2}}, "definitions": "An energy of solution is that of moving one atom from its own crystal (bcc W, relaxed in each semilocal method on a dense mesh), or from the vacuum, to the lowest site found in a cell. Any electrons go to or from the middle of that method's gap. A real contact sets another Fermi level, and each eV higher adds the charge × 1 eV, so a negative energy needn't mean that the metal dissolves. A charge is the whole cell's, and needn't be the guest's oxidation state. Its images are corrected by Kumagai and Oba's scheme. Charges from 0 to +4 were tried. A learned potential relaxed over 100 starts in a cell, in its voids and its bonds, and at each charge r²SCAN relaxed the lowest few and some others. The guest replaces no atom, so a slow reaction with the film could end lower. A charge has values only if r²SCAN leaves no loose electron, hole or spin in the film in at least half of the cells, though the film's own bonds may take up or give a pair of electrons. A level under 0 or over the gap lies in a band. Two of the film's atoms count as bonded up to 0.33 Å over their covalent radii's sum, unless both are Si, Ge, B or P and they share two or more N, O or C neighbours. A bond is listed as broken or made only if their distance also changes by over 0.5 Å, and a metal's contacts with metals, Si or Ge aren't listed.", "stablest_charge_at_mid-gap": {"r²SCAN": "0", "r²SCAN+rVV10": "0", "PBEsol": "0", "HSE06": "0", "DD-PBE0": "0"}, "its_mean_energy_of_solution_eV": {"from_its_crystal": {"r²SCAN": -1.19, "r²SCAN+rVV10": -1.15, "PBEsol": -1.13}, "from_the_free_atom": {"r²SCAN": -9.12, "r²SCAN+rVV10": -9.5, "PBEsol": -10.28, "HSE06": -8.48, "DD-PBE0": -8.57}}, "references'_moments_μB": {"the_free_atom": 6.0}, "methods_agree_on": {"the_stablest_charge": true, "the_sign_from_its_crystal": true, "the_sign_from_the_free_atom": true}, "by_charge": {"0": {"mean_from_its_crystal_eV": {"r²SCAN": -1.19, "r²SCAN+rVV10": -1.15, "PBEsol": -1.13}, "mean_from_the_free_atom_eV": {"r²SCAN": -9.12, "r²SCAN+rVV10": -9.5, "PBEsol": -10.28, "HSE06": -8.48, "DD-PBE0": -8.57}, "r²SCAN_lowest_sites": {"cell 1": {"from_its_crystal_eV": -1.55, "film's_bonds_changed": {"broken": {"Ge–S": 3, "S–S": 2}, "made": {"Ge–S": 3}}, "neighbours_Å": "S 2.12, S 2.23, S 2.23, S 2.24", "guest's_Bader_charge_e": 1.77, "cell's_moment_μB": 0, "lowest_empty_level": {"share_on_the_guest": 0.41}, "atoms_within_3.6_Å_of_the_guest_xyz": "S 0.66 -0.04 -2.01; S -2.21 0.14 0.17; S 1.08 1.45 1.30; S 0.47 -1.89 1.10; Ge 1.10 -0.33 2.87; Ge -2.11 -2.03 1.27"}, "cell 2": {"from_its_crystal_eV": -0.83, "film's_bonds_changed": {"broken": {"Ge–S": 3, "S–S": 1}, "made": {"Ge–S": 2}}, "neighbours_Å": "S 2.21, S 2.24, S 2.28, S 2.42, S 2.44", "guest's_Bader_charge_e": 1.85, "cell's_moment_μB": 0, "lowest_empty_level": {"share_on_the_guest": 0.34}, "atoms_within_3.6_Å_of_the_guest_xyz": "S -2.09 0.58 -0.39; S 1.07 0.06 -1.96; S 1.00 1.86 0.87; S -0.25 -2.38 -0.32; S 0.48 -0.70 2.29; Ge 1.63 2.21 -1.32; Ge -0.48 -2.62 1.87"}}}, "+1": {"mean_from_its_crystal_eV": {"r²SCAN": -0.38, "r²SCAN+rVV10": -0.33, "PBEsol": -0.46}, "mean_from_the_free_atom_eV": {"r²SCAN": -8.3, "r²SCAN+rVV10": -8.69, "PBEsol": -9.6, "HSE06": -7.81, "DD-PBE0": -7.88}, "r²SCAN_lowest_sites": {"cell 1": {"from_its_crystal_eV": -0.66, "charge_correction_in_that_eV": 0.2, "film's_bonds_changed": {"broken": {"Ge–S": 3, "S–S": 2}, "made": {"Ge–S": 3}}, "neighbours_Å": "S 2.11, S 2.22, S 2.23, S 2.24", "guest's_Bader_charge_e": 1.77, "cell's_moment_μB": 1.0, "atoms_within_3.6_Å_of_the_guest_xyz": "S 0.65 0.04 -2.01; S 1.01 1.49 1.30; S -2.23 0.02 0.16; S 0.56 -1.88 1.09; Ge 1.10 -0.28 2.88; Ge -1.99 -2.04 1.36"}, "cell 2": {"from_its_crystal_eV": -0.1, "charge_correction_in_that_eV": 0.2, "film's_bonds_changed": {"broken": {"Ge–S": 4, "S–S": 1}, "made": {"Ge–S": 3}}, "neighbours_Å": "S 2.18, S 2.35, S 2.37, S 2.37, S 2.44", "guest's_Bader_charge_e": 1.77, "cell's_moment_μB": 1.0, "guest's_Hirshfeld_moment_μB": 0.71, "highest_filled_level": {"share_on_the_guest": 0.45}, "lowest_empty_level": {"share_on_the_guest": 0.44}, "atoms_within_3.6_Å_of_the_guest_xyz": "S 1.07 0.73 1.76; S -1.78 1.48 -0.42; S 0.98 0.77 -2.01; S 0.88 -2.13 -0.57; S -1.68 -1.33 1.16; Ge -0.94 1.79 -2.43; Ge -0.81 -0.18 3.12; Ge -0.18 -3.06 1.09"}}}, "+2": {"mean_from_its_crystal_eV": {"r²SCAN": 0.42, "r²SCAN+rVV10": 0.45, "PBEsol": 0.27}, "mean_from_the_free_atom_eV": {"r²SCAN": -7.5, "r²SCAN+rVV10": -7.9, "PBEsol": -8.88, "HSE06": -6.96, "DD-PBE0": -7.04}, "r²SCAN_lowest_sites": {"cell 1": {"from_its_crystal_eV": 0.19, "charge_correction_in_that_eV": 0.76, "film's_bonds_changed": {"broken": {"Ge–S": 3, "S–S": 2}, "made": {"Ge–S": 4}}, "neighbours_Å": "S 2.10, S 2.22, S 2.23, S 2.25", "guest's_Bader_charge_e": 1.77, "cell's_moment_μB": 0, "lowest_empty_level": {"share_on_the_guest": 0.37}, "atoms_within_3.6_Å_of_the_guest_xyz": "S 0.50 0.07 -2.04; S -2.20 0.11 0.27; S 1.15 1.45 1.25; S 0.46 -1.93 1.07; Ge 1.26 -0.32 2.79; Ge -1.90 -1.61 1.86"}, "cell 2": {"from_its_crystal_eV": 0.65, "charge_correction_in_that_eV": 0.65, "film's_bonds_changed": {"broken": {"Ge–S": 3, "S–S": 1}, "made": {"Ge–S": 3}}, "neighbours_Å": "S 2.20, S 2.24, S 2.29, S 2.40, S 2.43", "guest's_Bader_charge_e": 1.86, "cell's_moment_μB": 0, "highest_filled_level": {"share_on_the_guest": 0.02}, "lowest_empty_level": {"share_on_the_guest": 0.36}, "atoms_within_3.6_Å_of_the_guest_xyz": "S -2.07 0.73 -0.14; S 0.76 -0.19 -2.10; S 1.30 1.80 0.59; S -0.37 -2.37 -0.16; S 0.61 -0.57 2.28; Ge 1.68 1.88 -1.65; Ge -0.45 -2.47 2.04"}}}, "+3": {"mean_from_its_crystal_eV": {"r²SCAN": 2.57, "r²SCAN+rVV10": 2.6, "PBEsol": 2.3}, "mean_from_the_free_atom_eV": {"r²SCAN": -5.35, "r²SCAN+rVV10": -5.76, "PBEsol": -6.84, "HSE06": -4.76, "DD-PBE0": -4.84}, "r²SCAN_lowest_sites": {"cell 1": {"from_its_crystal_eV": 2.14, "charge_correction_in_that_eV": 1.51, "film's_bonds_changed": {"broken": {"Ge–S": 3, "S–S": 2}, "made": {"Ge–S": 4}}, "neighbours_Å": "S 2.11, S 2.22, S 2.23, S 2.25", "guest's_Bader_charge_e": 1.77, "cell's_moment_μB": 1.0, "atoms_within_3.6_Å_of_the_guest_xyz": "S 0.43 0.12 -2.06; S -2.19 0.01 0.38; S 1.11 1.52 1.19; S 0.61 -1.90 1.05; Ge 1.41 -0.24 2.72; Ge -1.73 -1.70 1.94"}, "cell 2": {"from_its_crystal_eV": 3.01, "charge_correction_in_that_eV": 1.66, "film's_bonds_changed": {"broken": {"Ge–S": 4}, "made": {"Ge–Ge": 1, "Ge–S": 2}}, "neighbours_Å": "S 2.20, S 2.31, S 2.34, S 2.35, S 2.48", "guest's_Bader_charge_e": 1.76, "cell's_moment_μB": 1.0, "guest's_Hirshfeld_moment_μB": 0.62, "highest_filled_level": {"share_on_the_guest": 0.35}, "lowest_empty_level": {"share_on_the_guest": 0.37}, "atoms_within_3.6_Å_of_the_guest_xyz": "S 0.40 0.26 2.15; S 0.61 1.93 -1.13; S -1.16 -1.82 -0.90; S 2.03 -0.81 -0.84; S -2.28 0.97 -0.01; Ge -1.38 2.91 -0.88; Ge -2.88 -0.58 -1.62"}}}, "+4": {"mean_from_its_crystal_eV": {"r²SCAN": 4.2, "r²SCAN+rVV10": 4.2, "PBEsol": 3.49}, "mean_from_the_free_atom_eV": {"r²SCAN": -3.73, "r²SCAN+rVV10": -4.16, "PBEsol": -5.66, "HSE06": -3.11, "DD-PBE0": -3.17}, "r²SCAN_lowest_sites": {"cell 1": {"from_its_crystal_eV": 4.14, "charge_correction_in_that_eV": 2.5, "film's_bonds_changed": {"broken": {"S–S": 2}, "made": {"Ge–S": 1}}, "neighbours_Å": "S 2.08, S 2.25, S 2.30, S 2.53, S 2.71, S 3.20", "guest's_Bader_charge_e": 1.77, "cell's_moment_μB": 0, "lowest_empty_level": {"share_on_the_guest": 0.42}, "atoms_within_3.6_Å_of_the_guest_xyz": "S -1.76 0.71 0.86; S 0.51 1.65 -1.45; S -0.81 -1.64 -1.39; S 1.52 0.67 1.90; S 0.70 -2.30 1.24; S 2.87 -1.18 -0.81; Ge 2.73 -1.24 1.38"}, "cell 2": {"from_its_crystal_eV": 4.26, "charge_correction_in_that_eV": 2.72, "film's_bonds_changed": {"broken": {"Ge–S": 3}, "made": {"Ge–S": 2}}, "neighbours_Å": "S 2.16, S 2.22, S 2.37, S 2.44, S 2.47", "guest's_Bader_charge_e": 1.73, "cell's_moment_μB": 0, "lowest_empty_level": {"share_on_the_guest": 0.21}, "atoms_within_3.6_Å_of_the_guest_xyz": "S -0.90 -0.87 -1.76; S 2.06 0.61 -0.59; S -0.75 2.22 -0.38; S 0.98 -1.84 1.27; S -1.70 0.21 1.78; Ge 2.71 -1.63 -0.35; Ge -1.18 1.35 -2.95; Ge -2.52 2.19 1.05"}}}}, "doubts": ["Some of these results are doubtful; see the notes after them."], "notes_on_the_results": {"doubts": ["No lower charge than the stablest was tried.", "At charge 0 in cell 1, the guest binds to or undoes a flaw of the cell's own (Ge with 2 bonds), which may hold some of the charge, and may be rarer in a real film.", "At charge 0 in cell 2, the guest binds to or undoes a flaw of the cell's own (Ge with 3 bonds), which may hold some of the charge, and may be rarer in a real film.", "At charge +1 in cell 1, in r²SCAN, r²SCAN+rVV10, PBEsol and HSE06, a hole lies in the film, or in a new bond between its anions.", "At charge +1 in cell 1, in DD-PBE0, much of the spin lies in the film, away from the guest.", "At charge +1 in cell 1, the guest binds to or undoes a flaw of the cell's own (Ge with 2 bonds), which may hold some of the charge, and may be rarer in a real film.", "At charge +1 in cell 2, the guest binds to or undoes a flaw of the cell's own (Ge with 3 bonds), which may hold some of the charge, and may be rarer in a real film.", "At charge +1 in cell 2, the charge may only just stay at the guest, as it didn't in the search's first look, which can have been at another site.", "At charge +2 in cell 1, the guest binds to or undoes a flaw of the cell's own (Ge with 2 bonds), which may hold some of the charge, and may be rarer in a real film.", "At charge +2 in cell 2, the guest binds to or undoes a flaw of the cell's own (Ge with 3 bonds), which may hold some of the charge, and may be rarer in a real film.", "At charge +3 in cell 1, in r²SCAN, r²SCAN+rVV10, PBEsol, HSE06 and DD-PBE0, a hole lies in the film, or in a new bond between its anions.", "At charge +3 in cell 1, the guest binds to or undoes a flaw of the cell's own (Ge with 2 bonds), which may hold some of the charge, and may be rarer in a real film.", "At charge +3 in cell 2, the guest binds to or undoes a flaw of the cell's own (Ge with 3 bonds), which may hold some of the charge, and may be rarer in a real film.", "At charge +4 in cell 1, the guest binds to or undoes a flaw of the cell's own (Ge with 2 bonds), which may hold some of the charge, and may be rarer in a real film.", "At charge +4 in cell 2, the guest binds to or undoes a flaw of the cell's own (Ge with 3 bonds), which may hold some of the charge, and may be rarer in a real film."]}, "run_times": ["the guest's starting places, by geometry alone, 2 runs: 8 to 15 s each on 4 vCPUs (AMD EPYC 9755).", "relaxations with a learned potential, and not DFT, 20 runs (103 atoms): 5 to 20 s each on one shared H100.", "relaxations at each charge, in r²SCAN at the searches' cutoff, in our DFT code, 2 runs (103 atoms): 269 to 365 s each on one H100.", "relaxations at each charge, in r²SCAN at the searches' cutoff, in our DFT code, 2 runs (103 atoms): 4,984 to 5,287 s each on 4 vCPUs (AMD EPYC 9755).", "single points in r²SCAN, then r²SCAN+rVV10, then PBEsol, with the search for lower states, in our DFT code, 12 runs (102 to 103 atoms): 80 to 808 s each on 8 vCPUs (AMD EPYC, AMD EPYC 9755).", "single points in HSE06, then DD-PBE0, with the search for lower states, in our DFT code, 2 runs (102 atoms): 15 to 22 s each on one H200.", "single points in HSE06, then DD-PBE0, with the search for lower states, in our DFT code, 10 runs (103 atoms): 30 to 47 s each on one H100.", "relaxations of the film with the guest taken out, in r²SCAN at the searches' cutoff, in our DFT code, 2 runs (102 atoms): 1,050 to 1,596 s each on 4 vCPUs (AMD EPYC 9755).", "single points in r²SCAN, with the search for lower states, in our DFT code, 2 runs (102 atoms): 521 to 546 s each on 8 vCPUs (AMD EPYC 9755).", "the free atom in r²SCAN, in our DFT code (1 atoms): 44 s on 8 vCPUs (AMD EPYC).", "the free atom in r²SCAN+rVV10, in our DFT code (1 atoms): 45 s on 8 vCPUs (AMD EPYC).", "the free atom in PBEsol, in our DFT code (1 atoms): 18 s on 8 vCPUs (AMD EPYC).", "the free atom in HSE06, in our DFT code (1 atoms): 46 s on 8 vCPUs (AMD EPYC).", "the free atom in DD-PBE0, in our DFT code (1 atoms): 110 s on 8 vCPUs (AMD EPYC).", "the guest's own crystal, relaxed in r²SCAN, in our DFT code (1 atoms): 10 s on 8 vCPUs (AMD EPYC).", "the guest's own crystal, relaxed in r²SCAN+rVV10, in our DFT code (1 atoms): 9 s on 8 vCPUs (AMD EPYC).", "the guest's own crystal, relaxed in PBEsol, in our DFT code (1 atoms): 8 s on 8 vCPUs (AMD EPYC)."]}